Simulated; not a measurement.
{"material": "amorphous Si₈₀Y₁₄Mg₆ oxynitride with 50% N", "nominal_atomic_percent": {"Mg": 2.4, "N": 29.97, "O": 29.97, "Si": 32.05, "Y": 5.61}, "how_its_cells_were_made": "The learned potential PET-MAD-S 1.6 cooled 6 melts of about 99 atoms (starting temperature 3700 to 4300 K) at 81 to 95 K/ps, with its pressure corrected to DFT's, to 45% of their starting temperature, and then to 300 K in a few ps. VASP, in r²SCAN+rVV10 without spin, then relaxed each glass's atoms and volume at 0 K. Springs kept the hot anions from pairing. So fast a quench leaves more disorder than a real glass has, and the composition may really crystallise or unmix.", "cell": "Number 3 of 6. One cell's values scatter about the glass's.", "atoms_in_the_cell": {"Mg": 2, "N": 30, "O": 30, "Si": 32, "Y": 6}, "structure": {"method": "A learned potential's quench, last relaxed in r²SCAN+rVV10 by our DFT code.", "cubic_cell_side_angstrom": 10.763, "positions_angstrom": {"Mg": [[4.98, 1.76, 7.17], [7.57, 2.51, 1.24]], "N": [[7.04, 5.26, 8.68], [4.39, 8.55, 8.58], [3.65, 7.25, 0.23], [9.24, 0.61, 8.49], [1.53, 2.82, 2.12], [4.37, 6.6, 4.05], [10.44, 0.68, 1.33], [6.33, 7.4, 10.24], [1.99, 6.9, 2.59], [3.96, 0.73, 8.7], [7.25, 1.67, 10.19], [4.11, 10.46, 6.26], [7.7, 7.2, 3.77], [2.03, 5.03, 0.19], [10.43, 7.12, 4.33], [5.8, 2.72, 2.2], [3.75, 2.65, 0.22], [5.9, 7.66, 2.14], [3.74, 3.46, 4.03], [8.79, 6.3, 6.36], [3.24, 9.23, 3.94], [1.86, 7.04, 9.03], [6.07, 5.33, 6.44], [9.41, 3.48, 1.33], [6.0, 2.57, 5.21], [6.13, 5.0, 3.67], [4.45, 0.71, 3.58], [0.8, 2.62, 10.47], [0.19, 7.97, 6.96], [3.98, 4.94, 1.85]], "O": [[9.32, 3.18, 8.99], [8.54, 8.9, 5.52], [4.35, 5.89, 8.64], [1.92, 1.52, 4.45], [4.74, 3.42, 8.01], [6.13, 9.51, 4.5], [7.24, 2.18, 7.49], [7.59, 10.0, 0.67], [5.96, 4.56, 0.17], [9.69, 1.79, 3.51], [2.2, 7.15, 5.33], [0.52, 10.25, 3.59], [10.31, 5.62, 2.24], [6.75, 9.88, 9.02], [0.89, 4.51, 8.49], [7.72, 0.56, 5.49], [10.36, 5.75, 10.32], [10.31, 8.15, 1.74], [5.15, 0.14, 0.25], [2.09, 9.62, 7.96], [7.03, 7.77, 7.68], [10.67, 8.99, 9.29], [8.04, 3.78, 5.23], [0.68, 1.94, 7.89], [1.06, 4.09, 4.52], [10.58, 10.58, 6.46], [9.44, 2.23, 6.19], [8.14, 5.87, 0.62], [8.58, 10.15, 3.24], [2.54, 0.23, 0.25]], "Si": [[6.7, 0.1, 10.44], [3.76, 10.06, 7.88], [3.88, 0.98, 10.35], [4.4, 4.95, 3.51], [0.19, 3.12, 8.94], [4.92, 3.64, 1.09], [2.08, 3.03, 3.87], [6.9, 5.71, 10.29], [6.09, 6.75, 3.55], [6.46, 4.27, 5.15], [4.57, 10.15, 4.62], [8.77, 7.27, 5.01], [7.4, 6.14, 7.22], [3.01, 7.56, 3.91], [8.19, 1.93, 8.85], [10.01, 0.29, 2.96], [6.08, 8.4, 8.84], [5.41, 4.81, 7.97], [2.19, 3.32, 0.56], [2.85, 6.07, 1.27], [1.09, 5.63, 9.66], [10.73, 2.37, 1.3], [1.06, 8.36, 8.32], [10.16, 1.18, 7.17], [0.25, 7.07, 2.68], [5.2, 7.57, 0.73], [5.08, 2.25, 3.71], [3.57, 7.16, 9.23], [7.73, 2.18, 5.89], [7.68, 9.98, 4.62], [9.59, 5.1, 0.85], [0.66, 7.17, 5.65]], "Y": [[2.48, 0.22, 2.51], [9.82, 3.89, 3.92], [0.49, 0.19, 10.07], [8.13, 8.28, 1.7], [1.74, 10.42, 5.53], [9.03, 9.23, 7.68]]}}, "density": {"method": "The volume that VASP's r²SCAN+rVV10 gave after the learned potential's quench.", "known_error": "It was 4% from the measured density (root mean square) in 45 oxide glasses and dense films.", "g_per_cm3": 3.17}, "thermal_conductivity": {"method": "Calculated by the harmonic theory of Allen and Feldman, in r²SCAN+rVV10 without spin, by our plane-wave PAW DFT code. That relaxed the cell's atoms again at its volume, to 0.003 eV/Å, and found its force constants by perturbation theory, at 500 eV and Γ. They were interpolated to 4×4×4 wavevectors, with the long-ranged forces of the Born charges. A mode's diffusivity sums its couplings to the others by the heat flux, and we gave that sum's delta function a Gaussian's standard deviation of 1.6 meV, which is four spacings of the lower half of the modes. The modes have Bose–Einstein statistics, and the structure is frozen at every temperature. Anharmonicity, the long free paths of sound waves, any electrons' heat and a film's interfaces are left out.", "known_error": "It usually reads low, and it failed its check on films. For about 55 bulk oxide glasses at room temperature, it gave a median 0.8 of the measured value, and 0.65 to 1.1 for eight in ten. About a quarter of those were measured as diffusivities, which we multiplied by our own heat capacities. For 19 oxide and nitride films the median was 0.8 too, but that range was 0.5 to 1.6, and it predicted the changes between one laboratory's films no better than assuming none. In–Zn and In–Ga–Zn oxides read 0.45 to 0.75, and no oxide of Hf or Zr could be checked. Other temperatures are nearly unchecked, and the cold values can be much lower still, as Si₃N₄'s was at 100 K.", "at_300_k_w_per_m_k": 0.957, "along_x_y_and_z_at_300_k_w_per_m_k": [1.04, 0.886, 0.943], "by_temperature_w_per_m_k": {"100 K": 0.399, "150 K": 0.606, "200 K": 0.759, "250 K": 0.872, "300 K": 0.957, "400 K": 1.07, "500 K": 1.14, "600 K": 1.19}}, "dielectric_response": {"method": "Perturbation theory in r²SCAN+rVV10 by our DFT code, on a shifted 2×2×2 mesh, with the ions' part from the harmonic modes at Γ. One soft mode can dominate that part in a cell.", "known_error": "These weren't themselves checked against measurements. In 356 oxide cells both constants were a median 2% above those of a method in VASP, whose static constant erred by about 25% against measured oxides. That one was 1.6 to 1.8 times too high for five of nine films with much La or Zr, and only 0.4 to 0.6 of the four highest measured constants, those of Nb₂O₅, SrTa₂O₆, LaLuO₃ and a bismuth borate.", "electronic_dielectric_constant": 3.39, "static_dielectric_constant": 8.55, "mean_born_charges_e": {"Mg": 2.1, "N": -2.29, "O": -1.97, "Si": 3.19, "Y": 3.64}}, "run_times": ["r²SCAN+rVV10 relaxation, perturbation theory with a field and Allen–Feldman sums in our DFT code (100 atoms): 407 s on 16 vCPUs (AMD EPYC)."]}